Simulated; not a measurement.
{"formula": "C15H10F3NO2", "space_group": "P2_1", "property": "band gap", "method": {"name": "HSE06, without phonons or spin–orbit coupling, but for the values that name the coupling", "program": "dft", "known_error": ""}, "notes": ["HSE06's band edges were sought on its k-mesh, at points where the ground state's bands lie at or near their edges, and where its own levels pointed to a narrower gap. So a place that symmetry doesn't fix is usually taken from those bands, and is only rough.", "Coordinates of k are in the reciprocal axes of the conventional cell."], "values": {"band_gap_eV": 3.66, "gap_type": "indirect, but nearly direct", "valence_top_at": "Γ", "conduction_bottom_at": "near k = (0.5, 0.2, 0)", "least_direct_gap_eV": 3.68, "least_direct_gap_at": "zone-boundary point k = (0.5, 0, 0)", "band_gap_with_spin_orbit_eV": 3.66}, "structure": {"cell": {"a": 8.556, "b": 5.58, "c": 12.506, "beta": 99.79}, "sites": [["C", "2a", 0.017, 0, 0.0975], ["C", "2a", 0.0315, 0.5358, 0.2819], ["C", "2a", 0.0289, 0.6865, 0.8398], ["C", "2a", 0.0839, 0.3426, 0.2184], ["C", "2a", 0.071, 0.4021, 0.5946], ["C", "2a", 0.0874, 0.8897, 0.3939], ["C", "2a", 0.1381, 0.7039, 0.3358], ["C", "2a", 0.1322, 0.0607, 0.7131], ["C", "2a", 0.1753, 0.9664, 0.0923], ["C", "2a", 0.1821, 0.2378, 0.6449], ["C", "2a", 0.1977, 0.7187, 0.8396], ["C", "2a", 0.2443, 0.3022, 0.2129], ["C", "2a", 0.2892, 0.1185, 0.1504], ["C", "2a", 0.3453, 0.2531, 0.6139], ["C", "2a", 0.4515, 0.0722, 0.8901], ["H", "2a", 0.0742, 0.3848, 0.9463], ["H", "2a", 0.109, 0.5402, 0.5439], ["H", "2a", 0.1708, 1.0226, 0.4317], ["H", "2a", 0.211, 0.821, 0.0443], ["H", "2a", 0.2626, 0.6912, 0.3303], ["H", "2a", 0.3363, 0.4119, 0.2589], ["H", "2a", 0.3805, 0.2315, 0.8977], ["H", "2a", 0.4141, 0.0939, 0.1473], ["H", "2a", 0.4499, 0.947, 0.9566], ["H", "2a", 0.4267, 0.6216, 0.1135], ["O", "2a", 0.3027, 0.5985, 0.8935], ["O", "2a", 0.3962, 0.9552, 0.7874], ["N", "2a", 0.2366, 0.9072, 0.777], ["F", "2a", 0.3409, 0.3913, 0.5246], ["F", "2a", 0.3997, 0.0384, 0.5874], ["F", "2a", 0.4573, 0.3529, 0.6898]], "relaxed_in": "r²SCAN+rVV10", "starting_structure": "a measured one from the Crystallography Open Database"}, "ground_state": {"method": "r²SCAN+rVV10", "program": "dft", "energy_above_hull_meV_per_atom": 326, "band_gap_eV": 3.0, "magnetic_order": "none"}, "notes_on_the_results": {"notes": ["Spin–orbit coupling doesn't change the gap in r²SCAN on this structure, and so is taken not to change HSE06's."]}, "run_times": {"this_property": ["HSE06 single point with band energies (62 atoms, 18 k-points, bands at 7 k-points): 59 s on 32 vCPUs (Intel Xeon).", "r²SCAN single point, 2 runs (62 atoms): 6 s (18 k-points) and 21 s (72 k-points) on 16 vCPUs (AMD EPYC).", "r²SCAN single point with band energies, 2 runs (62 atoms, 18 k-points): 16 s (bands at 19 k-points) and 24 s (bands at 56 k-points) on 16 vCPUs (AMD EPYC).", "r²SCAN+SOC single point with band energies (62 atoms, 18 k-points, with a search for the band edges over many further k-points): 3.6 min on 16 vCPUs (Intel Xeon).", "Together these used 1.8 vCPU-hours.", "Of these, the runs added for a study of the band edges with spin–orbit coupling (methods run: r²SCAN, r²SCAN+SOC) used 75 vCPU-minutes.", "A calculation may also rest on runs that weren't added for it."]}}